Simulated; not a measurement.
{"formula": "C6H2BrClI2", "space_group": "P2_1", "property": "relaxed structure and formation energy", "method": {"name": "r²SCAN+rVV10", "program": "dft", "known_error": "On molecular and organic crystals with hydrogen in our tests, none with a Hubbard U, it put 14 formation energies 0.1 eV per atom below their measured enthalpies, and made volumes 5% too small, on average. Its competing phases and elements may have used any of our builds. Put on one zero, their energies agreed within 0.13 meV per atom in nine of ten, but about one magnetic run in fifty ended in another state."}, "notes": ["The values with spin–orbit coupling rest on a further run, with no atom moved. All the others leave it out.", "The hull is built from a list of measured and predicted phases of these elements, in the same method. Most of those were relaxed by a learned potential and then loosely by DFT, which in a few left the potential's cell as it was.", "The cohesive energy is relative to free atoms, and not to free molecules.", "An organic compound can lie far above the hull and still keep, since its bonds change only over high barriers.", "The groups are judged by their atoms' distances, and leave out bonds to metals.", "A label such as C1 counts that element's sites, in the structure's order.", "In a crystal of molecules, the gap in r²SCAN+rVV10 was typically 35 to 45% narrower than by G₀W₀ in our tests."], "structure": {"cell": {"a": 4.101, "b": 13.98, "c": 15.677, "beta": 93.97}, "sites": [["C", "2a", 0.1001, 0, 0.3982], ["C", "2a", 0.1038, 0.2044, 0.0317], ["C", "2a", 0.1029, 0.0155, 0.4856], ["C", "2a", 0.1527, 0.1344, 0.9707], ["C", "2a", 0.2197, 0.9164, 0.3645], ["C", "2a", 0.2198, 0.1884, 0.1156], ["C", "2a", 0.2384, 0.946, 0.5408], ["C", "2a", 0.3144, 0.049, 0.9933], ["C", "2a", 0.3517, 0.8472, 0.4203], ["C", "2a", 0.3821, 0.1047, 0.1399], ["C", "2a", 0.3688, 0.8617, 0.5088], ["C", "2a", 0.4281, 0.0351, 0.0787], ["H", "2a", -0.0243, 0.2701, 0.0143], ["H", "2a", 0.0023, 0.0808, 0.51], ["H", "2a", 0.2101, 0.9057, 0.2959], ["H", "2a", 0.4666, 0.0933, 0.2059], ["I", "2a", 0.0362, 0.6639, 0.1544], ["I", "2a", 0.2301, 0.9725, 0.6722], ["I", "2a", 0.3445, 0.4077, 0.8784], ["I", "2a", 0.5132, 0.7197, 0.3666], ["Br", "2a", 0.3752, 0.953, 0.9115], ["Br", "2a", 0.4328, 0.27, 0.4168], ["Cl", "2a", 0.054, 0.588, 0.671], ["Cl", "2a", 0.1555, 0.2737, 0.1928]], "relaxed_in": "r²SCAN+rVV10", "before_relaxation": {"source": "a measured one from the Crystallography Open Database", "space_group": "P2_1", "cell": {"a": 4.146, "b": 14.172, "c": 15.567, "beta": 91.43}, "sites": [["C", "2a", 0.084, 0, 0.4063], ["C", "2a", 0.111, 0.2, 0.037], ["C", "2a", 0.12, 0.0156, 0.4946], ["C", "2a", 0.154, 0.1323, 0.9757], ["C", "2a", 0.189, 0.9186, 0.3688], ["C", "2a", 0.223, 0.1841, 0.1174], ["C", "2a", 0.272, 0.9477, 0.5452], ["C", "2a", 0.302, 0.0457, 0.9971], ["C", "2a", 0.343, 0.8506, 0.4203], ["C", "2a", 0.372, 0.101, 0.1438], ["C", "2a", 0.388, 0.865, 0.508], ["C", "2a", 0.413, 0.0321, 0.084], ["H", "2a", 0.0041, 0.2574, 0.0229], ["H", "2a", 0.0414, 0.072, 0.5196], ["H", "2a", 0.158, 0.9085, 0.3088], ["H", "2a", 0.4425, 0.0924, 0.2017], ["I", "2a", 0.0226, 0.659, 0.1484], ["I", "2a", 0.3078, 0.9727, 0.6769], ["I", "2a", 0.3707, 0.4055, 0.8761], ["I", "2a", 0.4811, 0.7256, 0.3611], ["Br", "2a", 0.3551, 0.9489, 0.9156], ["Br", "2a", 0.3921, 0.2747, 0.4238], ["Cl", "2a", 0.0934, 0.5866, 0.6562], ["Cl", "2a", 0.1632, 0.2707, 0.1967]]}}, "values": {"formation_energy_eV_per_atom": 0.137, "energy_above_hull_meV_per_atom": 288, "cohesive_energy_eV_per_atom": 4.58, "band_gap_eV": 2.95, "gap_is_direct": false, "least_direct_gap_eV": 3.01, "density_g_per_cm3": 3.28, "volume_Å3_per_atom": 18.68, "magnetic_order": "none", "formation_energy_with_spin_orbit_eV_per_atom": 0.14, "band_gap_with_spin_orbit_eV": 2.86, "least_direct_gap_with_spin_orbit_eV": 2.91, "covalent_groups_of_non_metals_per_formula_unit": {"C6H2BrClI2": 1}, "dimensions_of_bonding": 0, "is_polar": true, "nearest_neighbours_Å": {"C–H": 1.08, "C–C": 1.39, "C–Cl": 1.73, "C–Br": 1.88, "C–I": 2.1}, "neighbours": {"C1 and C6": "2 C at 1.39 Å (122° apart) and 1 Cl at 1.73 Å", "C2, C3, C5 and C10": "1 H at 1.08 Å and 2 C at 1.39 Å (C–C–C 119°)", "C4, C7, C9 and C12": "2 C at 1.39 to 1.40 Å (121° apart) and 1 I at 2.10 Å", "C8 and C11": "2 C at 1.40 Å (119° apart) and 1 Br at 1.88 Å", "H1, H2, H3 and H4": "1 C at 1.08 Å", "I1, I2, I3 and I4": "1 C at 2.10 Å", "Br1 and Br2": "1 C at 1.88 Å", "Cl1 and Cl2": "1 C at 1.73 Å"}, "lowest_mixture_of_other_formulas": [{"formula": "C", "share_of_atoms": 0.494}, {"formula": "I7Br", "space_group": "Cm", "share_of_atoms": 0.191, "formation_energy_eV_per_atom": -0.033, "structure_is_from": "our own calculations"}, {"formula": "HCl", "space_group": "Cmc2_1", "share_of_atoms": 0.167, "formation_energy_eV_per_atom": -0.632, "structure_is_from": "the Materials Project"}, {"formula": "HBr", "space_group": "Cmc2_1", "share_of_atoms": 0.119, "formation_energy_eV_per_atom": -0.264, "structure_is_from": "the Materials Project"}, {"formula": "CH4", "space_group": "I-43m", "share_of_atoms": 0.03, "formation_energy_eV_per_atom": -0.258, "structure_is_from": "the Materials Project"}], "energy_above_that_mixture_meV_per_atom": 288}, "measured": ["The calculation began from the structure of COD 4026163 (doi:10.1021/jo1024656).", "Measured: volume 19.05 Å³/atom (173 K, diffraction)."], "notes_on_the_results": {"notes": ["DFT reaches this structure both by itself and after a learned potential has taken the relaxation's first steps. No distortion of lower symmetry was looked for, except any that an order of spins or orbitals brings, so the crystal may be unstable against one.", "The strongest bonds, judged by their lengths, form separate C₆H₂I₂BrCl groups, and the shortest contact between those is H–Cl at 2.66 Å. Between atoms other than H it is Br–Cl at 3.46 Å.", "The formation energy is relative to graphite, H₂ molecules, solid I₂, solid Br₂ and Cl₂ molecules.", "No moments survive from a start with parallel spins.", "The band gap is indirect, from Γ to a point near k = (0.26, 0, 0.16). The least direct gap lies at a point near k = (0.02, 0, 0.17). Here k is in the reciprocal axes of the conventional cell."]}, "run_times": {"relaxation_and_ground_state": ["The learned potential PET-MAD, first guess at the structure, which DFT may not use (48 atoms): 33 s on 4 vCPUs (AMD EPYC).", "r²SCAN+rVV10 single point, 3 runs (48 atoms): from 11 s (8 k-points) to 39 s (12 k-points, spin-polarised) on 16 vCPUs (Intel Xeon), summing to 87 s.", "r²SCAN+rVV10 relaxation, 4 runs (48 atoms): from 21 s (8 k-points, 7 steps) to 61 s (48 k-points, 2 steps) on 16 vCPUs, summing to 2.8 min.", "r²SCAN+rVV10 single point with band energies, 3 runs (48 atoms, 12 k-points): from 48 s (bands at 33 k-points) to 63 s (bands at 31 k-points) on 16 vCPUs (Intel Xeon), summing to 2.7 min.", "r²SCAN+rVV10+SOC single point with band energies (48 atoms, 8 k-points, bands at 11 k-points): 1.8 min on 16 vCPUs (Intel Xeon).", "Together these used 2.4 vCPU-hours."]}}